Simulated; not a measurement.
{"formula": "SmAlO3", "space_group": "Pnma", "property": "relaxed structure and ground state", "method": {"name": "PBE", "program": "our DFT code", "in_general": "The crystal is relaxed with density functional theory in our DFT code, a plane-wave PAW code, using PBE, a GGA functional, with spin. DFT starts from a learned potential's guess (PET-MAD or PET-OMat) where that lies near the starting structure, and from the starting structure too where the guess goes far. A few collinear magnetic orders are tried wherever a moment survives, and the relaxation keeps the starting symmetry unless such an order lowers it. All this is at 0 K, for perfectly ordered crystals, without zero-point energy, spin–orbit coupling, a Hubbard U or long-range dispersion forces.", "caveats": ["Holding 4f in the core can leave false steps in formation energy against La and Lu, which keep it in the valence. We haven't measured them in PBE. A frozen 4f shell overstates the lanthanides' contraction. In our r²SCAN tests against measured cells, insulators' volumes were typically 2% too large with Pr or Nd and 1 to 2% too small with Dy to Tm, against 0.5% too large with Y, La or Lu.", "Our PAW files hold the 4f electrons of Sm in the core, as those of a trivalent ion, so its 4f moments and levels are left out unless a method treats that shell by name."]}, "notes": ["Sm is calculated as trivalent, with its 4f electrons held in the core, so their moment and levels are left out. Its PAW file is pslibrary's, regenerated by Quantum ESPRESSO 7.5's atomic code with an added f projector that was set by agreement with VASP.", "Holding 4f in the core can leave false steps in formation energy against La and Lu, which keep it in the valence. We haven't measured them in PBE. A frozen 4f shell overstates the lanthanides' contraction. In our r²SCAN tests against measured cells, insulators' volumes were typically 2% too large with Pr or Nd and 1 to 2% too small with Dy to Tm, against 0.5% too large with Y, La or Lu."], "values": {"volume_Å3_per_atom": 10.75, "density_g_per_cm3": 6.96, "formation_energy_eV_per_atom": -3.248, "band_gap_eV": 4.83, "least_direct_gap_eV": 4.83, "magnetic_order_without_4f_moments": "none"}, "structure": {"cell": {"a": 5.36, "b": 7.542, "c": 5.319}, "sites": [["Sm", "4c", 0.0358, 0.25, 0.4912], ["Al", "4a", 0, 0, 0], ["O", "4c", 0.4865, 0.25, 0.5719], ["O", "8d", 0.2186, 0.5386, 0.7195]], "relaxed_in": "PBE", "starting_structure": "a measured one from the Crystallography Open Database", "before_relaxation": {"space_group": "Pnma", "cell": {"a": 5.29, "b": 7.474, "c": 5.291}, "sites": [["Sm", "4c", 0.024, 0.25, 0.495], ["Al", "4a", 0, 0, 0], ["O", "4c", 0.4903, 0.25, 0.5644], ["O", "8d", 0.223, 0.5335, 0.7234]]}}, "measured": ["Measured at an unlisted temperature: a = 5.290 Å, b = 7.474 Å and c = 5.291 Å (Marezio et al., Journal of Solid State Chemistry 4, 11, 1972; COD 1524853). The relaxed volume is 2.8% larger. In the measured cell, the relaxed fractional coordinates put every atom within 0.07 Å of its measured place."], "notes_on_the_results": {"notes": ["Relaxed SmAlO₃: space group Pnma, 20 atoms in the primitive cell, 10.75 Å³ per atom, 6.96 g/cm³", "Neighbours: Sm has 10 O at 2.34 to 3.01 Å [2 more O at 3.16 Å]. Al has 6 O (2 at 1.92 and 4 at 1.93 Å) [AlO₆ octahedron]. O1 has 2 Al at 1.93 Å (157° apart) and 4 Sm (2 at 2.34 to 2.45 and 2 at 2.98 to 3.01 Å). O2 has 2 Al at 1.92 and 1.93 Å (158° apart) and 3 Sm (1 at 2.38, 1 at 2.52 and 1 at 2.68 Å). The shortest Sm–Al distance is 3.12 Å, Sm–Sm 3.71 Å and Al–Al 3.77 Å.", "Formation energy: −3.248 eV per atom, from rhombohedral Sm (space group R-3m), fcc Al (space group Fm-3m) and O₂ molecules.", "Magnetism: no moments survive from a start with parallel spins. Sm's 4f moment is left out, since its 4f electrons are held in the core.", "Band gap (PBE): 4.83 eV, direct, at Γ. The valence bands are as high at the zone-boundary point k = (0.5, 0, 0.5), to within 0.01 eV. Here k is in the reciprocal axes of the conventional cell."]}, "run_times": {"this_calculation": ["The learned potential PET-OMat, first guess at the structure, which DFT may not use (20 atoms): 14 s on 4 vCPUs (AMD EPYC).", "Our DFT code, PBE single point, 2 runs (20 atoms): 7 s (200 k-points) and 8 s (54 k-points, spin-polarised) on 4 vCPUs (AMD EPYC).", "Our DFT code, PBE relaxation (20 atoms, 54 k-points, 6 steps): 15 s on 4 vCPUs (AMD EPYC).", "Our DFT code, PBE single point with band energies, 2 runs (20 atoms, 54 k-points): 6 s (bands at 18 k-points) and 10 s (bands at 72 k-points) on 4 vCPUs (AMD EPYC).", "Together these used 4.0 vCPU-minutes."]}}